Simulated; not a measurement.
{"material": "amorphous SiO₂/largely crystalline HfO₂ with an oxide layer of 50% Ge and 50% Ho", "family": "dipole layers between amorphous silica and largely crystalline hafnia", "design": {"dopant": "Ho", "codopant": "Ge", "share": 50}, "added_cations_1e14_per_cm2": {"Ge": 3.63, "Ho": 3.63}, "method": "Learned potentials made this structure. NEP89 quenched the two films, and PET-MAD relaxed them, and then, with every mass set to 25 u, melted the middle of the stack at 5000 K, held it at 3200 K for 4.5 ps, cooled it to 1400 K in 9 ps and then to 100 K, and relaxed it. r²SCAN in our DFT code at 500 eV (PAW, Γ point, dipole correction) then relaxed it for up to 12 steps, towards 0.12 eV/Å. Atoms tagged 0 stayed where the potentials put them, and those tagged 2 moved as one body. The undoped stacks' and crystalline oxides' values were calculated beforehand in our DFT code, with the same PAW files. A threshold shift is the vacuum step of a blank, which is the same stack with a layer of HfO₂, less this stack's. The learned potential is poor for open 4f shells, so it melted Y in place of Ho, and only the DFT relaxation tells the two apart. There Ho is trivalent, with its 4f electrons held in the core, so their levels are left out of the gap.", "check_against_measurements": "This method missed its check: for six elements, differences between mean shifts were 0.32 V off, where 0.25 was allowed and predicting no change gives 0.44. That supports a large change's direction, and not its size. The other quantities are unchecked. No measured shift was compared for Ge. No measured shift was compared for Ho.", "limits": "There is no silicon channel, gate metal or fixed charge, and the layer was put at the interface by hand. The potentials have no explicit long-range electrostatics. PET-MAD's energies favour large dipoles more than r²SCAN's do, so it probably exaggerates differences between layers. The slab's free faces can set its gap. The melt's height is fixed by an assumed volume for each oxide, which the added thickness mostly repeats.", "note": "This is one small glass. Its step scatters from glass to glass by 0.6 to 1.2 V, depending on the layer, so only the mean of many is a prediction. A state's shares are as our DFT code divides it among the atoms, and another division would give other shares.", "caution": "Some of these results are doubtful; see the notes after them.", "zero_of_the_shifts": "The blank only adds HfO₂ to HfO₂, which should shift nothing, yet its vacuum step lies 0.26 ± 0.05 V from that of the stack with no layer, for an unknown cause. So the zero of these shifts is unsure by about that much, and those from the blank were mostly more negative than the measured ones. This layer's mean shift is negative from the blank and positive from the stack with no layer, so the calculation doesn't show which way it moves a threshold.", "threshold_shift_of_all_cells_V": {"mean": -0.225, "standard_error": 0.069, "cells": 126, "mean_from_the_stack_with_no_layer": 0.033}, "r2SCAN": {"vacuum_step_hafnia_less_silica_eV": -1.169, "slab_gap_eV": 4.081, "highest_filled_state_shares": {"O": 0.95, "Si": 0.0, "Hf": 0.05, "Ho": 0.0, "Ge": 0.0}, "lowest_empty_state_shares": {"O": 0.61, "Si": 0.05, "Hf": 0.07, "Ho": 0.04, "Ge": 0.22}, "threshold_shift_V": -0.527, "largest_force_left_eV_per_angstrom": 1.055, "dopants": {"Ge": {"effective_coordination_number": 4.18, "oxygen_bond_angstrom": 1.774, "share_of_its_oxygens_on_Si": 0.57, "share_of_its_oxygens_on_Hf": 0.36}, "Ho": {"effective_coordination_number": 5.13, "oxygen_bond_angstrom": 2.221, "share_of_its_oxygens_on_Si": 0.45, "share_of_its_oxygens_on_Hf": 0.65}}, "Si_O_Si_bridges": 37, "oxygens_on_one_Si": 22, "O_O_bonds": 0}, "structure_from_the_learned_potentials": {"cell_angstrom": [10.5, 10.5, 29.0], "elements": "O O O O O Si Si O O O O O O O Si O O Si O O O Si Si Si Si O O Si O O O Si O Si O O O O O O O Si O O O Si O Si O O Si Si O O Si O Si O O Si Si O O O Si O Si O O Si O Si O O O O Hf Hf O Hf Hf O O O O O O O O Hf O O Hf Hf O Hf O Hf Hf O O O Hf O Hf Hf O Hf O Hf O O O O Hf O Hf Hf O Hf O Hf O Hf O O O O O O O O O O O O O O O Hf Hf Hf O O Ho O O Ge O O O Ho O O Ge O Ho Ge O Ho O O Ge O O O", "tags": "0001000011000001111000010111010011111001001001101011111011010011100111102112122122111112222121222111112112221121221212221112111222121122212121121111111111111111111111", "positions_angstrom": [[8.595, 2.858, 5.07], [7.49, 2.323, 7.381], [4.572, 2.184, 7.665], [4.88, 7.269, 14.19], [8.938, 7.068, 8.322], [7.246, 3.088, 5.972], [4.482, 1.883, 6.076], [7.182, 4.684, 6.254], [7.352, 2.912, 11.128], [4.678, 9.65, 9.744], [0.291, 10.341, 7.735], [3.583, 8.041, 5.618], [9.866, 8.601, 6.029], [5.073, 6.066, 6.183], [10.054, 2.414, 5.673], [9.358, 4.177, 11.969], [1.101, 5.503, 12.611], [3.928, 2.586, 9.101], [5.133, 2.338, 10.131], [5.875, 2.416, 5.392], [7.478, 7.368, 6.22], [3.532, 6.531, 6.222], [8.811, 2.454, 8.303], [3.195, 0.458, 16.267], [6.568, 6.095, 6.757], [8.916, 3.739, 9.268], [2.951, 1.254, 9.278], [6.269, 1.707, 11.062], [2.935, 6.519, 7.743], [3.438, 4.142, 9.406], [10.207, 0.818, 5.335], [3.209, 9.513, 6.206], [1.128, 4.542, 18.837], [0.71, 9.316, 11.078], [0.45, 10.199, 12.381], [2.376, 1.141, 14.984], [8.996, 1.146, 9.213], [2.65, 5.409, 5.409], [6.499, 6.269, 8.378], [3.328, 6.712, 11.707], [4.184, 0.282, 5.831], [2.167, 3.931, 5.95], [1.508, 5.847, 9.912], [8.343, 9.506, 7.847], [10.048, 2.59, 7.283], [7.647, 6.817, 9.369], [5.65, 2.448, 15.253], [9.527, 10.202, 8.745], [7.833, 5.674, 10.497], [0.786, 3.398, 5.246], [5.375, 5.723, 14.566], [10.436, 7.359, 16.652], [9.965, 9.374, 10.036], [2.092, 9.569, 10.256], [1.73, 6.442, 11.437], [2.064, 4.099, 7.584], [3.204, 10.127, 9.238], [8.941, 6.94, 12.807], [1.741, 9.798, 5.611], [8.332, 4.134, 10.725], [8.673, 8.107, 7.053], [3.147, 9.31, 7.808], [0.849, 7.769, 11.54], [5.511, 8.69, 12.019], [6.014, 9.297, 10.578], [3.262, 2.797, 5.545], [2.335, 5.307, 8.655], [7.049, 8.186, 10.005], [2.985, 3.236, 13.448], [9.603, 1.811, 17.326], [6.81, 0.219, 10.671], [0.245, 10.005, 6.145], [3.962, 2.725, 23.863], [4.037, 4.416, 18.717], [9.62, 5.297, 14.763], [1.521, 2.724, 23.924], [7.45, 1.304, 19.977], [2.67, 4.474, 23.498], [9.17, 7.973, 21.909], [5.848, 8.06, 19.461], [0.082, 6.223, 22.399], [9.211, 9.728, 23.859], [10.391, 9.749, 20.277], [0.803, 5.968, 16.616], [5.516, 4.815, 13.266], [4.424, 5.177, 15.74], [1.956, 3.924, 16.139], [9.21, 2.728, 23.862], [6.769, 2.726, 23.916], [2.669, 0.973, 23.497], [6.45, 0.976, 22.098], [6.876, 6.055, 15.136], [7.916, 4.475, 23.49], [7.311, 5.714, 17.121], [1.52, 9.722, 23.922], [0.083, 2.725, 22.393], [9.173, 0.982, 21.906], [9.665, 4.439, 19.611], [0.835, 1.02, 19.508], [0.214, 2.965, 14.687], [10.319, 6.252, 20.315], [6.828, 9.075, 15.615], [2.669, 7.972, 23.499], [5.57, 6.21, 20.264], [4.942, 2.958, 13.608], [5.331, 6.226, 22.389], [6.446, 4.476, 22.099], [7.917, 7.974, 23.491], [2.924, 8.945, 13.43], [2.592, 4.182, 20.031], [3.922, 0.976, 21.912], [0.33, 8.133, 18.04], [6.77, 6.226, 23.915], [3.963, 9.728, 23.869], [2.49, 8.494, 18.217], [3.921, 7.98, 21.912], [9.534, 8.042, 19.764], [7.919, 0.976, 23.489], [1.198, 0.974, 22.108], [0.085, 9.723, 22.392], [5.961, 7.072, 17.571], [6.16, 4.347, 19.53], [0.674, 1.462, 17.546], [5.332, 2.725, 22.39], [6.449, 4.069, 17.63], [8.048, 5.62, 19.036], [8.871, 6.988, 16.772], [1.196, 4.476, 22.112], [1.522, 6.223, 23.93], [3.965, 6.226, 23.866], [2.748, 6.678, 18.93], [6.77, 9.726, 23.917], [9.131, 1.184, 18.8], [2.501, 2.255, 19.91], [9.167, 4.481, 21.907], [3.918, 4.479, 21.909], [9.211, 6.225, 23.87], [2.329, 10.124, 19.388], [1.198, 7.97, 22.11], [5.009, 8.359, 16.148], [5.331, 9.726, 22.393], [2.983, 5.488, 17.218], [5.565, 9.835, 20.362], [6.447, 7.976, 22.1], [1.24, 9.739, 14.292], [9.579, 3.591, 17.269], [8.719, 1.24, 16.154], [4.084, 7.956, 12.699], [0.032, 2.747, 20.362], [2.147, 9.75, 16.548], [3.197, 7.375, 16.506], [8.287, 7.744, 14.643], [6.426, 0.955, 18.397], [7.901, 3.218, 19.893], [1.945, 2.822, 14.716], [7.739, 8.548, 19.289], [6.571, 0.837, 16.232], [9.864, 5.502, 12.98], [5.637, 1.518, 12.522], [4.217, 0.869, 19.375], [4.522, 9.038, 18.114], [5.503, 2.569, 20.307], [0.113, 4.332, 15.918], [10.436, 8.253, 15.303], [4.529, 10.239, 15.625], [3.68, 1.458, 17.367]]}, "structure_after_r2SCAN": {"cell_angstrom": [10.5, 10.5, 29.0], "elements": "O O O O O Si Si O O O O O O O Si O O Si O O O Si Si Si Si O O Si O O O Si O Si O O O O O O O Si O O O Si O Si O O Si Si O O Si O Si O O Si Si O O O Si O Si O O Si O Si O O O O Hf Hf O Hf Hf O O O O O O O O Hf O O Hf Hf O Hf O Hf Hf O O O Hf O Hf Hf O Hf O Hf O O O O Hf O Hf Hf O Hf O Hf O Hf O O O O O O O O O O O O O O O Hf Hf Hf O O Ho O O Ge O O O Ho O O Ge O Ho Ge O Ho O O Ge O O O", "tags": "0001000011000001111000010111010011111001001001101011111011010011100111102112122122111112222121222111112112221121221212221112111222121122212121121111111111111111111111", "positions_angstrom": [[8.595, 2.858, 5.07], [7.49, 2.323, 7.381], [4.572, 2.184, 7.665], [4.998, 7.455, 14.049], [8.938, 7.068, 8.322], [7.246, 3.088, 5.972], [4.482, 1.883, 6.076], [7.182, 4.684, 6.254], [7.249, 2.993, 11.302], [4.682, 9.706, 9.695], [0.291, 10.341, 7.735], [3.583, 8.041, 5.618], [9.866, 8.601, 6.029], [5.073, 6.066, 6.183], [10.054, 2.414, 5.673], [9.312, 4.176, 12.075], [1.188, 5.48, 12.615], [3.938, 2.605, 9.094], [5.2, 2.394, 10.072], [5.875, 2.416, 5.392], [7.478, 7.368, 6.22], [3.532, 6.531, 6.222], [8.811, 2.454, 8.303], [4.002, 0.625, 15.975], [6.568, 6.095, 6.757], [8.834, 3.677, 9.363], [2.964, 1.282, 9.293], [6.256, 1.648, 11.013], [2.935, 6.519, 7.743], [3.458, 4.159, 9.386], [10.207, 0.818, 5.335], [3.209, 9.513, 6.206], [1.944, 4.842, 18.618], [0.71, 9.307, 11.113], [0.4, 10.089, 12.486], [3.16, 1.456, 14.783], [9.021, 1.151, 9.202], [2.65, 5.409, 5.409], [6.499, 6.269, 8.378], [3.356, 6.817, 11.728], [4.184, 0.282, 5.831], [2.167, 3.931, 5.95], [1.546, 5.838, 9.931], [8.343, 9.506, 7.847], [10.048, 2.59, 7.283], [7.654, 6.816, 9.362], [6.727, 2.807, 14.924], [9.527, 10.202, 8.745], [7.866, 5.705, 10.513], [0.786, 3.398, 5.246], [5.878, 6.081, 14.38], [11.124, 7.611, 16.397], [9.961, 9.418, 10.068], [2.078, 9.632, 10.278], [1.78, 6.458, 11.454], [2.064, 4.099, 7.584], [3.188, 10.15, 9.234], [9.15, 6.917, 12.944], [1.741, 9.798, 5.611], [8.312, 4.171, 10.814], [8.673, 8.107, 7.053], [3.147, 9.31, 7.808], [0.855, 7.751, 11.483], [5.587, 8.752, 11.911], [6.04, 9.328, 10.477], [3.262, 2.797, 5.545], [2.335, 5.307, 8.655], [7.07, 8.209, 9.925], [3.992, 3.73, 13.502], [10.332, 1.932, 17.215], [6.863, 0.243, 10.517], [0.245, 10.005, 6.145], [4.764, 2.991, 23.674], [4.796, 4.696, 18.562], [9.819, 5.111, 14.901], [2.322, 2.99, 23.734], [8.207, 1.566, 19.815], [3.472, 4.739, 23.309], [9.972, 8.239, 21.72], [6.656, 8.302, 19.265], [0.883, 6.489, 22.21], [10.012, 9.994, 23.67], [11.24, 9.979, 20.092], [1.388, 6.153, 16.283], [6.401, 5.228, 13.126], [5.106, 5.391, 15.612], [2.65, 4.103, 16.119], [10.012, 2.994, 23.672], [7.57, 2.991, 23.727], [3.471, 1.239, 23.308], [7.252, 1.242, 21.909], [7.203, 6.906, 15.028], [8.718, 4.741, 23.301], [8.101, 5.925, 16.722], [2.322, 9.988, 23.733], [0.885, 2.991, 22.204], [9.974, 1.248, 21.716], [10.438, 4.685, 19.382], [1.651, 1.258, 19.348], [1.082, 3.265, 14.443], [11.076, 6.498, 20.128], [7.526, 9.45, 15.533], [3.471, 8.238, 23.31], [6.44, 6.456, 20.082], [5.932, 3.272, 13.333], [6.133, 6.492, 22.2], [7.247, 4.742, 21.91], [8.718, 8.24, 23.302], [3.063, 9.272, 13.192], [3.35, 4.424, 19.88], [4.724, 1.242, 21.722], [1.086, 8.303, 17.804], [7.571, 6.492, 23.726], [4.764, 9.994, 23.68], [3.264, 8.743, 18.033], [4.723, 8.245, 21.723], [10.352, 8.293, 19.566], [8.721, 1.242, 23.3], [2.0, 1.24, 21.918], [0.887, 9.989, 22.203], [6.794, 7.252, 17.464], [6.955, 4.617, 19.248], [1.409, 1.563, 17.367], [6.134, 2.991, 22.201], [7.219, 4.322, 17.349], [8.916, 5.831, 18.608], [9.522, 7.401, 16.422], [1.998, 4.742, 21.923], [2.324, 6.489, 23.74], [4.767, 6.492, 23.676], [3.489, 6.956, 18.826], [7.572, 9.992, 23.728], [9.903, 1.376, 18.708], [3.327, 2.503, 19.651], [9.969, 4.747, 21.717], [4.72, 4.745, 21.72], [10.012, 6.49, 23.681], [3.169, 10.401, 19.191], [2.0, 8.236, 21.921], [5.812, 8.464, 15.968], [6.133, 9.992, 22.204], [3.675, 5.716, 17.106], [6.372, 10.118, 20.164], [7.249, 8.242, 21.911], [1.661, 10.305, 14.252], [10.37, 3.676, 17.199], [9.431, 1.372, 16.046], [4.146, 8.105, 12.642], [0.874, 3.025, 20.164], [2.87, 10.032, 16.362], [3.885, 7.602, 16.4], [9.025, 8.394, 14.442], [7.22, 1.24, 18.22], [8.684, 3.499, 19.699], [2.833, 3.176, 14.606], [8.55, 8.784, 19.147], [7.184, 1.095, 16.064], [9.977, 5.441, 13.104], [5.686, 1.451, 12.465], [5.038, 1.13, 19.135], [5.324, 9.242, 17.903], [6.29, 2.853, 20.101], [0.763, 4.44, 15.804], [11.21, 8.556, 15.088], [5.234, 10.308, 15.292], [4.682, 1.598, 17.031]]}, "notes_on_the_results": {"known_limit": "Where our DFT code holds a lanthanide's 4f shell in the core, it uses pslibrary's PAW files with an added f projector. That projector was set by agreement with VASP, so a repeat in VASP isn't wholly independent. "}, "run_times": ["melt and quench of 2 cells with the learned potential PET-MAD, 64 runs (166 atoms): 2,345 to 5,804 s each on 4 vCPUs (AMD EPYC, Intel Xeon).", "r²SCAN relaxation in our DFT code, 127 runs (166 atoms): 104 to 1,293 s each on 16 vCPUs (AMD EPYC, Intel Xeon).", "HSE06 single point in our DFT code, 4 runs (166 atoms): 643 to 992 s each on 16 vCPUs (AMD EPYC)."]}